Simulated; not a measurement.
{"formula": "Eu2Cd2As3", "space_group": "C2/m", "property": "orbital make-up of the electronic states", "method": {"name": "r²SCAN+rVV10, with Löwdin's projections of the states", "program": "our DFT code", "known_error": "In our tests on 61 crystals, our DFT code and VASP agreed within 0.05 eV on a centre and 1 point on a share nine times in ten, but another choice of orbitals often changes a share by 10 to 60% of itself, and typically moves a centre by 0.1 eV, or by 0.3 for an early metal's d and 0.7 for a metal's p."}, "notes": ["Our DFT code projects the states on free atoms' orbitals, made orthogonal by Löwdin's method, and our own script averages over energy, so counts and shares are approximate.", "A shell's centre is the mean energy of the middle 80% of its filled states, over all its element's atoms, and its marks are the means around their 10% and 90% points. Its count includes its share of the bonds, so a formally empty shell has one too.", "In our tests against measurement (in arXiv:1505.05245 and arXiv:2007.11150), r²SCAN put the d states of Zn and Cd 1.6 to 3.2 eV too high.", "Energies are from the Fermi level, and states are counted down to −12 eV, or −17 for Eu 5d, Cd 4d, As 4s and As 4p. A shell may have gaps between its marks, so its centre is a mean and needn't be a level. Weight in a distant band can pull a mark far out, and the centre too.", "Densities of states are of both spins, and are converged to about 5%, except beside narrow peaks and in dips. Those at the Fermi level are averaged over about 0.1 eV, so beside a steep edge they take in its tail.", "The rest of the states lies in shells that aren't named, such as most elements' outer s, or in no orbital, as between the atoms. Most metals' empty p shells aren't projected on, so their neighbours' counts and shares take in part of that weight.", "The d shell of Eu is wide enough to take in part of the neighbours' states, so its weight in the filled states and at the Fermi level can be too high.", "These states are calculated without spin–orbit coupling, which would split Eu 4f.", "The remaining notes are on the crystal's structure and ground state.", "r²SCAN can make the volume of a compound of divalent Eu 5% too small."], "caution": "The crystal's structure or ground state is in some doubt; see the notes after the results.", "structure": {"cell": {"a": 16.051, "b": 4.386, "c": 12.2, "beta": 126.2}, "sites": [["Eu", "4i", 0.1041, 0, 0.4519], ["Eu", "4i", 0.23, 0, 0.8274], ["Cd", "4i", 0.0918, 0, 0.1606], ["Cd", "4i", 0.4517, 0, 0.1836], ["As", "4i", 0.1293, 0, 0.9744], ["As", "4i", 0.3378, 0, 0.6798], ["As", "4i", 0.4167, 0, 0.3791]], "relaxed_in": "r²SCAN+rVV10", "starting_structure": "a measured one from the Crystallography Open Database"}, "values": {"filled_shells": {"Eu 5d": {"electrons_per_atom": 1.6, "centre_eV": null, "lower_mark_eV": null, "upper_mark_eV": -1.4}, "Eu 4f": {"electrons_per_atom": 6.9, "centre_eV": -0.41, "lower_mark_eV": -0.5, "upper_mark_eV": -0.3}, "Cd 4d": {"electrons_per_atom": 10.0, "centre_eV": -9.74, "lower_mark_eV": -10.2, "upper_mark_eV": -9.3}, "As 4s": {"electrons_per_atom": 1.6, "centre_eV": -11.36, "lower_mark_eV": -12.5, "upper_mark_eV": -7.7}, "As 4p": {"electrons_per_atom": 4.0, "centre_eV": -3.16, "lower_mark_eV": -5.7, "upper_mark_eV": -1.7}}, "states_at_the_fermi_level_per_eV_per_atom": 0.13, "mean_states_per_eV_per_atom_in_ranges_from_the_fermi_level": {"−1.5 to 0 eV": 1.38, "−0.3 to 0 eV": 0.75, "0 to 0.3 eV": 0.19, "0 to 1.5 eV": 0.36}, "shares_at_the_fermi_level_percent": {"Eu 4f": 49, "As 4p": 22, "Eu 5d": 16, "As 4s": 4, "the rest": 9}, "states_at_the_fermi_level_per_eV_per_atom_of_its_element": {"Eu 5d": 0.077, "Eu 4f": 0.23, "Cd 4d": 0.002, "As 4s": 0.012, "As 4p": 0.068}}, "ground_state": {"method": "r²SCAN+rVV10", "program": "our DFT code", "energy_above_hull_meV_per_atom": 6, "magnetic_order": "ferromagnetic", "kind_of_order_is_decided_in_this_method": false}, "notes_on_the_results": {"notes": ["Part of Eu 5d lies far down, among the s bands, which pull its lower mark down to −11.5 eV, and can pull its centre too, which comes out at −4.25 eV, so neither is given as a value.", "Within 1.5 eV of the Fermi level the density of states, per eV and atom and averaged over about 0.1 eV, is highest (7.32) at −0.40 eV. It stays above half of that from −0.53 to −0.28 eV. Within 1.5 eV of the Fermi level it is lowest (0.041) at −0.95 eV.", "The remaining notes are on the crystal's structure and ground state.", "The magnetic order is undecided, since the lowest states are too close to rank with confidence.", "r²SCAN puts europium's filled 4f states too high, which often closes a gap, and then makes its magnetic order unreliable. In that functional the crystal's electrons nearly fill whole bands, so the real one may well be a semiconductor.", "r²SCAN+rVV10 can choose the wrong magnetic order in a metal."]}, "run_times": {"this_property": ["Our DFT code, r²SCAN+rVV10 single point with density of states (14 atoms, 9×9×9 k-mesh, 16×16×16 k-mesh for the density of states, spin-polarised): 12 min on 16 vCPUs (AMD EPYC)."]}}